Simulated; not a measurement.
{"formula": "MgNiPt2O6", "space_group": "Cmmm", "property": "electric field gradients and quadrupole couplings", "method": {"name": "r²SCAN+U (U = 2.4 eV on Ni)", "program": "our DFT code", "known_error": "In our tests on 74 crystals, none a known magnet or with a U, 83 quadrupole couplings lay typically 10% from the measured ones, but small ones can be far off, and in four salts with nearly degenerate d orbitals Fe's Mössbauer splittings were mostly 1.6 to 3 times too large."}, "notes": ["The gradients are for atoms at rest. Vzz is the tensor's principal value of largest size. A coupling is the size of eQVzz/h, for the isotope's tabulated quadrupole moment Q (Stone, IAEA, INDC(NDS)-0833, 2021). A site's number counts its element's sites in the structure's order.", "Spin–orbit coupling is left out, which can move the gradients at and beside Pt. In our tests it moved some heavy elements' by next to nothing, and Bi's in Bi₂Se₃ by over half.", "The gradient at Ni is less sure than the known error says. In our repeats of gradients over 0.3 × 10²¹ V/m² that passed our other checks, our DFT code's and VASP's sizes differed by over a quarter at 17 of 48 sites of Ni and 12 of 44 of Ir, against 4% of all others.", "The remaining notes are on the crystal's structure and ground state.", "In a compound of low-spin Fe, Co or Ni without moments, the gap in r²SCAN+U can be too wide as well as too narrow."], "caution": "Some of these results are doubtful; see the notes after them.", "structure": {"cell": {"a": 6.905, "b": 9.739, "c": 3.148}, "sites": [["Mg", "2a", 0, 0, 0], ["Ni", "2b", 0.5, 0, 0], ["Pt", "4f", 0.25, 0.25, 0.5], ["O", "4j", 0, 0.1436, 0.5], ["O", "8p", 0.1988, 0.3744, 0]], "relaxed_in": "r²SCAN+U (U = 2.4 eV on Ni)", "starting_structure": "a calculated one, made by putting other elements into a structure from the Materials Project or the Crystallography Open Database and relaxing it with the learned potential PET-OMat"}, "values": {"sites": {"Mg": {"Vzz_1e21_V_per_m2": 2.52, "asymmetry": 0.08, "Vzz_axis": "along a", "isotope": "25Mg", "quadrupole_coupling_size_MHz": 12.1, "highest_NQR_line_MHz": 3.63}, "Ni": {"Vzz_1e21_V_per_m2": -18.0, "asymmetry": 0.03, "isotope": "61Ni", "quadrupole_coupling_size_MHz": 70.6, "highest_NQR_line_MHz": 35.3}, "Pt": {"Vzz_1e21_V_per_m2": null}, "O1": {"Vzz_1e21_V_per_m2": -13.2, "asymmetry": 0.64, "isotope": "17O", "quadrupole_coupling_size_MHz": 8.2, "highest_NQR_line_MHz": 2.3}, "O2": {"Vzz_1e21_V_per_m2": -12.7, "asymmetry": 0.32, "isotope": "17O", "quadrupole_coupling_size_MHz": 7.87, "highest_NQR_line_MHz": 2.31}}}, "ground_state": {"method": "r²SCAN+U", "program": "our DFT code", "energy_above_hull_meV_per_atom": 16, "magnetic_order": "none"}, "notes_on_the_results": {"notes": ["In 10²¹ V/m², Vzz comes out as −14.2 (asymmetry 0.97) at Pt. That isn't given as a value, since it's what is left of large parts that cancel, on which our codes have disagreed.", "Where the asymmetry is near 1, Vzz's sign and axis say little."]}, "run_times": {"this_property": ["Our DFT code, r²SCAN+U single point with electric field gradients (10 atoms, 384 k-points): 20 s on 4 vCPUs (AMD EPYC)."]}}